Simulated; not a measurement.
{"formula": "La3Ag2Au9", "space_group": "Immm", "property": "Bader charges", "method": {"name": "r²SCAN, with Bader's analysis of the density", "program": "our DFT code", "known_error": "In our tests on over 100 crystals, our DFT code's and VASP's mean charges of an element differed by 0.01 e in the median, and by about 0.3 e at most, in perchlorates, where our DFT code's match a calculation with all the electrons."}, "notes": ["Sites are numbered by element in the order of the structure's list, and are given only where an element's atoms differ by 0.05 e or more.", "A Bader charge is not an oxidation state: in a salt it's usually smaller, and in an alloy it also counts how the atoms share the space.", "Our own script averages the atoms' charges, and gives any maximum of the density on a bond between two like atoms of a non-metal or metalloid to those atoms.", "Electrons between the atoms, as in an electride, count as an atom's unless the density has a maximum there.", "The values leave out spin–orbit coupling."], "structure": {"cell": {"a": 4.603, "b": 9.717, "c": 13.779}, "sites": [["La", "2a", 0, 0, 0], ["La", "4i", 0, 0, 0.2936], ["Ag", "4h", 0, 0.1818, 0.5], ["Au", "2d", 0.5, 0, 0.5], ["Au", "8l", 0, 0.2881, 0.1313], ["Au", "8l", 0, 0.361, 0.3395]], "relaxed_in": "r²SCAN", "starting_structure": "a calculated one from the Alexandria database"}, "values": {"mean_charges_e": {"La": 1.74, "Ag": 0.03, "Au": -0.59}, "charges_of_unlike_sites_e": {"Au1": -0.41, "Au2": -0.58, "Au3": -0.64}, "mean_basin_volumes_Å3": {"La": 21.8, "Ag": 18.3, "Au": 22.9}}, "ground_state": {"method": "r²SCAN", "program": "our DFT code", "energy_above_hull_meV_per_atom": 45, "magnetic_order": "none"}, "run_times": {"this_property": ["Our DFT code, r²SCAN single point with Bader charges (14 atoms, 288 k-points): 38 s on 16 vCPUs (Intel Xeon)."]}}